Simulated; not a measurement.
{"property": "core-level binding energies and their shifts (XPS)", "molecule": "butyne", "molecule_name": "2-butyne", "structure_from": "One conformer of a single free molecule, which r²SCAN+rVV10 in our DFT code relaxed from the learned potential OrbMol's. Some such vapours are largely dimers, and some of these compounds may never have been made.", "definition": "A binding energy is the energy that takes one electron out of that atom's core shell, with the other electrons relaxed and the nuclei held, as in the main line of an X-ray photoelectron spectrum (XPS). It counts from the vacuum level. A shift is this line less the other, so that a positive one is a higher binding energy. Its initial-state part is the change in the depth of the shell's Kohn–Sham level without a hole, and its final-state part is the rest, which is negative where the hole is better screened. Satellites, multiplets and vibrations are left out.", "method": "Plane-wave PAW DFT in VASP 6.6.1, in r²SCAN, HSE06, RPBE and PBEsol, all on that one structure, with a cutoff of 450 eV, real-space projectors, Gaussian smearing of 0.05 eV and a cube 16 Å wide, with the Coulomb kernel cut off. The PAW files are C and H. Each energy is the difference of two self-consistent total energies, with and without the hole (ΔSCF). The hole is spherical and has no spin, and the rest of the core is frozen. The runs have no spin. The electron leaves the molecule. With a hole the bands' fillings are held, with few or no empty bands, so VASP's warnings of too few bands and of their order are expected. The energy is minimised until a step gains under 3 meV, or for at most 40 steps (twice, if those still gain over 30), in PBEsol from the ground state's orbitals, and then in each other functional from the last one's. That aims at the state which grows out of the ground state, though where the hole pulls an empty level down, electrons can drift into it. Charges are Bader's, from critic2, and count the hole's own. They're only a rough guide to a shift, since a hole makes its atom's basin swell, and the border between two atoms of one element moves easily.", "scale": "The calculation gives only differences, so each functional is made to match one measured line of each element, which no shift depends on: C 1s at 290.84 eV in CH4 gas (as given by Wang and Chong, 2025).", "known_errors": "Our lab check was on free molecules. r²SCAN missed 90 measured shifts between two gases or two atoms of one by 0.14 eV on average, or 7% of their mean size (HSE06 by 0.16 eV, RPBE by 0.21 eV and PBEsol by 0.17 eV), and by 0.8 at most, and had the right sign in 86 of the 86 of 0.2 eV or more. That met our own marks. On the molecules by which we chose the PAW files, r²SCAN's shifts differed on average from those of all-electron PySCF, whose whole core relaxes, by 0.05 eV for C (1%; 10 molecules; 0.03 eV in the final-state part alone). A line also depends on its structure: bonds 0.02 Å shorter moved one molecule's Hf 4f by 0.22 eV.", "second_code": "PySCF repeated the shifts on the same structures, also with a spherical hole that has no spin, but always in the line's own shell, and with the whole core relaxed. Its r²SCAN has all electrons, scalar relativity (X2C), and Dyall's triple-zeta basis, with its core functions on the hole's atom. That missed 84 of our check's measured shifts by 0.14 eV on average, or 7%, where VASP's r²SCAN missed them by 0.13. Its CCSD(T) correlates the valence of a Hartree–Fock state, in which our own script holds the hole as a fixed potential. It has no relativity, and def2-TZVP, which is uncontracted on the hole's atom. That missed 59 of our check's measured shifts by 0.07 eV on average, or 3%, where VASP's r²SCAN missed them by 0.10.", "lines": [{"line": "C 1s", "atom": "C1", "which_is": "C bonded to 3 H and C", "atoms_like_it_with_itself": 2, "bond_lengths_ang": {"H": [1.09, 1.09, 1.09], "C": [1.45]}, "binding_energy_eV": {"r²SCAN": 291.43, "HSE06": 291.42, "RPBE": 291.34, "PBEsol": 291.39}, "shifts": [{"from": "free CH4's C bonded to 4 H", "eV": {"r²SCAN": 0.58, "HSE06": 0.58, "RPBE": 0.5, "PBEsol": 0.55}, "initial-state_part_in_r²SCAN_eV": 0.97, "final-state_part_in_r²SCAN_eV": -0.39}], "that_shift_in_PySCF": {"eV": {"r²SCAN": 0.58, "CCSD(T)": 0.57}}, "in_r²SCAN": {"bader_charge_without_and_with_the_hole_e": [0.14, -1.1]}}, {"line": "C 1s", "atom": "C2", "which_is": "C bonded to 2 C", "atoms_like_it_with_itself": 2, "bond_lengths_ang": {"C": [1.2, 1.45]}, "binding_energy_eV": {"r²SCAN": 290.09, "HSE06": 290.18, "RPBE": 290.0, "PBEsol": 290.21}, "shifts": [{"from": "free CH4's C bonded to 4 H", "eV": {"r²SCAN": -0.75, "HSE06": -0.66, "RPBE": -0.84, "PBEsol": -0.63}, "initial-state_part_in_r²SCAN_eV": 0.18, "final-state_part_in_r²SCAN_eV": -0.93}], "that_shift_in_PySCF": {"eV": {"r²SCAN": -0.75, "CCSD(T)": -0.66}}, "in_r²SCAN": {"bader_charge_without_and_with_the_hole_e": [null, -1.26]}}], "agreement_of_the_functionals": {"shifts_whose_sign_they_agree_on": 2, "shifts_whose_sign_they_disagree_on": 0, "their_mean_span": "0.15 eV, or 22% of the shifts' mean size"}, "structure": {"about": "In Å. The atoms with lines are numbered.", "atoms": ["C1 0.00 0.00 0.00", "C2 1.44 -0.01 0.12", "C 4.09 -0.03 0.35", "C 2.64 -0.02 0.23", "H 4.54 -0.74 -0.34", "H 4.51 0.96 0.14", "H 4.40 -0.31 1.36", "H -0.33 -0.68 -0.79", "H -0.37 1.00 -0.25", "H -0.48 -0.31 0.93"]}, "run_times": ["a molecule's ground state and core hole in PySCF, in r²SCAN, 2 runs (10 atoms): 72 to 78 s each on 16 vCPUs (AMD EPYC).", "a molecule's ground state and core hole in PySCF, in CCSD(T), 2 runs (10 atoms): 90 to 156 s each on 16 vCPUs (AMD EPYC)."]}